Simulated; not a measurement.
{"formula": "Li2La3In4", "space_group": "C2/m", "property": "magnetic ground state among collinear orders", "method": {"name": "r²SCAN", "program": "dft", "known_error": "On metals with no moment on V to Ni or in an f shell in our tests, it told rightly whether a magnet has a net moment or is an antiferromagnet in 4 of 7, gave moments to 7 of 18 that have no magnetic order, and made weak magnets' moments several times too large. Its competing phases and elements may have used any of our builds. Put on one zero, their energies agreed within 0.13 meV per atom in nine of ten, but about one magnetic run in fifty ended in another state."}, "notes": ["The moments are spins alone, and a site's is that within a sphere whose radius is about 0.4 of its atom's shortest bond.", "A label such as La1 counts that element's sites, in the structure's order."], "caution": "Some of these results are doubtful; see the notes after them.", "structure": {"cell": {"a": 11.462, "b": 5.042, "c": 9.58, "beta": 117.05}, "sites": [["Li", "4i", 0.4048, 0, 0.7341], ["La", "2a", 0, 0, 0], ["La", "4i", 0.3283, 0, 0.3435], ["In", "4i", 0.036, 0, 0.368], ["In", "4i", 0.261, 0, 0.9186]], "relaxed_in": "r²SCAN", "starting_structure": "a calculated one from the Alexandria database"}, "values": {"magnetic_order": "antiferromagnetic", "kind_of_order_is_decided_in_this_method": false, "net_moment_μB_per_formula_unit": 0.0, "site_moments_μB": {"La1": [0.17, -0.17], "La2": [0.09, -0.09]}, "list_of_orders": [{"order": "parallel spins", "energy_meV_per_magnetic_atom": 0}, {"order": "spins opposed in none of the La1–La1 pairs at 6.27 Å and all at 9.03 Å", "energy_meV_per_magnetic_atom": 1.5}, {"order": "the ground state's order (spins opposed in all of the La1–La1 pairs at 6.27 Å and none at 9.03 Å)", "energy_meV_per_magnetic_atom": 1.6}, {"order": "no moments", "energy_meV_per_magnetic_atom": 6.2}]}, "ground_state": {"method": "r²SCAN", "program": "dft", "energy_above_hull_meV_per_atom": 3}, "notes_on_the_results": {"notes": ["By their coarse meshes of k-points, the list's energies can be several meV off.", "The magnetic order is undecided, since the lowest states are too close to rank with confidence. One of them has a net moment of 0.9 μB per formula unit, and the values are for another. Spins are opposed in all of the La2–La2 pairs at 3.71 Å and in none at 4.84 Å. DFT often gives a metal weak moments that the real one lacks, so this one's may not be real.", "This is the lowest state found from six collinear starts. The list's distances and energies, per La, are from rougher runs with fewer k-points, on the structure relaxed from parallel spins. With the two compared states relaxed and with the full k-points, this state lies 0.6 meV per La below parallel spins."]}}